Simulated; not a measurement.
{"material": "amorphous Ta₂O₅ on InSb", "family": "amorphous insulators on silicon, germanium and other cubic channels", "design": {"channel": "InSb", "host": "Ta", "guest": null, "share": 0.1, "nitrogen": 0}, "what": "one periodic stack of amorphous Ta₂O₅ and InSb(001), with two interfaces", "formula": "In48Ta48O132Sb40", "method": "A stack is periodic, with two abrupt interfaces on InSb(001), and has no native oxide, interlayer, hydrogen or fixed charge. Both of the channel's faces end in In. The insulator has just enough extra anions to take the electrons of the faces' cut bonds. The insulator was melted and quenched between the faces by the learned potential PET-MAD, with every mass set to 25 u, under restraints that keep the channel whole, its back bonds free of anions, the anions apart and the film unpolarised. Then r²SCAN relaxed it for up to about eight steps at one k-point, with the channel's inner planes held, and lined up the two sides by the potentials at their atoms. The insulator's edges are medians over 6 cells of the glass alone, which PET-MAD quenched and r²SCAN relaxed. They are from PBE0 with 1/ε∞ of exact exchange, in one snapshot of PET-MAD's zero-point and 300 K vibrations. The channel's edges are HSE06's at r²SCAN's lattice, with the valence edge raised as spin–orbit coupling raises r²SCAN's. The code is our DFT code, but for the channel's lattice and spin–orbit shift and the glass's ε∞, which are VASP's.", "check_against_measurements": {"summary": "This method failed its check, against internal photoemission from one group on 12 channels and photoemission from seven groups on silicon. Between channels, a change in the insulator's conduction edge over the channel's valence edge was 0.68 eV off (root mean square), where 0.5 was allowed and predicting no change gives 0.70. A change of insulator was 0.69 eV off for electrons, against 0.64, and 0.87 for holes, against 0.92. Without silica, both were about twice as far off as predicting no change. Against internal photoemission, the conduction edges of insulators other than silica lay 0.5 eV too low on silicon, on average, and 0.5 eV too high on germanium. Barriers for holes were 0.7 eV too high on average, and Al₂O₃'s and HfO₂'s on silicon 0.9 to 2.3 eV too high. Nine of the alloy channels weren't compared, SiGe among them. The channel's gap, which the barrier for electrons subtracts, is unchecked, as are the density, the permittivity and the bonds.", "properties": {}}, "caveats": ["The potential feels no long-range field, and it sets where the ions near the interface end up, and so the interface's dipole. Melting eight pairs again in r²SCAN moved their mean barriers by up to 0.7 eV, and the standard errors leave that out.", "A stack has a gap if r²SCAN gives it over 0.3 eV at its one k-point. The others are averaged in, and the mean is unsound if they are the majority.", "By our own rule, a cell is partly crystallised if its cations' strongest Bragg peak is over half a perfect crystal's. Glassy ones have 0.15 to 0.4 of it, and some lie between.", "The hybrid's gaps of these glasses can miss those of real films by about 2 eV either way. Silica's is 9.9 eV against a measured 8.9 (Afanas'ev and Stesmans, 2000)."], "caution": "Some of these results are doubtful; see the notes after them.", "this_stack": {"electron_barrier_ev": 2.423, "hole_barrier_ev": 3.24, "r2scan_gap_at_one_k_point_ev": 1.009}, "mean_of_all_stacks": {"electron_barrier_ev": 2.352, "hole_barrier_ev": 3.311, "percent_with_a_gap": 100.0}, "partly_crystallised": false, "strongest_bragg_peak_of_the_cations": 0.184, "mean_atom_of_the_channel_faces": {"bonds_to_insulator_anions": 2.5, "bonds_to_insulator_cations": 0.25, "bonds_along_the_face": 0.0, "share_with_under_four_bonds": 0.0}, "largest_force_left_ev_angstrom": 0.38, "quench_ps": 13.8, "structure_from_learned_potential": {"lattice_angstrom": [[13.113, 0.0, 0.0], [0.0, 13.113, 0.0], [0.0, 0.0, 35.279]], "sites_fractional": [["In", 0.009, 0.0252, 0.4655], ["In", 0.2372, 0.1698, 0.4767], ["In", 0.003, 0.4899, 0.4617], ["In", 0.2742, 0.7708, 0.4559], ["In", 0.4752, 0.0037, 0.4467], ["In", 0.7198, 0.223, 0.4595], ["In", 0.4754, 0.4756, 0.493], ["In", 0.7435, 0.744, 0.4437], ["Sb", 0.1419, 0.3695, 0.4188], ["Sb", 0.3495, 0.1405, 0.4097], ["Sb", 0.1146, 0.8781, 0.4185], ["Sb", 0.387, 0.6091, 0.4253], ["Sb", 0.6099, 0.3884, 0.4267], ["Sb", 0.8701, 0.1243, 0.4157], ["Sb", 0.6095, 0.8749, 0.4086], ["Sb", 0.8815, 0.6125, 0.4119], ["In", 0.0057, 0.2593, 0.3732], ["In", 0.24, 0.993, 0.3693], ["In", 0.9994, 0.7493, 0.3701], ["In", 0.2508, 0.5013, 0.3731], ["In", 0.5053, 0.2617, 0.3727], ["In", 0.7484, 0.9989, 0.3699], ["In", 0.4871, 0.7356, 0.3705], ["In", 0.7409, 0.4903, 0.3721], ["Sb", 0.125, 0.125, 0.3252], ["Sb", 0.375, 0.375, 0.3252], ["Sb", 0.125, 0.625, 0.3252], ["Sb", 0.375, 0.875, 0.3252], ["Sb", 0.625, 0.125, 0.3252], ["Sb", 0.875, 0.375, 0.3252], ["Sb", 0.625, 0.625, 0.3252], ["Sb", 0.875, 0.875, 0.3252], ["In", 0.0, 0.0, 0.2788], ["In", 0.25, 0.25, 0.2788], ["In", 0.0, 0.5, 0.2788], ["In", 0.25, 0.75, 0.2788], ["In", 0.5, 0.0, 0.2788], ["In", 0.75, 0.25, 0.2788], ["In", 0.5, 0.5, 0.2788], ["In", 0.75, 0.75, 0.2788], ["Sb", 0.125, 0.375, 0.2323], ["Sb", 0.375, 0.125, 0.2323], ["Sb", 0.125, 0.875, 0.2323], ["Sb", 0.375, 0.625, 0.2323], ["Sb", 0.625, 0.375, 0.2323], ["Sb", 0.875, 0.125, 0.2323], ["Sb", 0.625, 0.875, 0.2323], ["Sb", 0.875, 0.625, 0.2323], ["In", 0.0, 0.25, 0.1858], ["In", 0.25, 0.0, 0.1858], ["In", 0.0, 0.75, 0.1858], ["In", 0.25, 0.5, 0.1858], ["In", 0.5, 0.25, 0.1858], ["In", 0.75, 0.0, 0.1858], ["In", 0.5, 0.75, 0.1858], ["In", 0.75, 0.5, 0.1858], ["Sb", 0.125, 0.125, 0.1394], ["Sb", 0.375, 0.375, 0.1394], ["Sb", 0.125, 0.625, 0.1394], ["Sb", 0.375, 0.875, 0.1394], ["Sb", 0.625, 0.125, 0.1394], ["Sb", 0.875, 0.375, 0.1394], ["Sb", 0.625, 0.625, 0.1394], ["Sb", 0.875, 0.875, 0.1394], ["In", 0.0008, 0.9948, 0.092], ["In", 0.2431, 0.2573, 0.0923], ["In", 0.0069, 0.4905, 0.0917], ["In", 0.2467, 0.7565, 0.0926], ["In", 0.4996, 0.9976, 0.0895], ["In", 0.7462, 0.2549, 0.0963], ["In", 0.4857, 0.5141, 0.0947], ["In", 0.7461, 0.7541, 0.0925], ["Sb", 0.1078, 0.355, 0.0407], ["Sb", 0.3685, 0.1373, 0.0459], ["Sb", 0.1288, 0.8812, 0.0425], ["Sb", 0.3696, 0.6358, 0.0444], ["Sb", 0.6042, 0.3704, 0.0581], ["Sb", 0.857, 0.1205, 0.0497], ["Sb", 0.6365, 0.8809, 0.0428], ["Sb", 0.878, 0.6233, 0.0505], ["In", 0.9726, 0.2031, 0.9917], ["In", 0.2231, 0.0417, 0.9965], ["In", 0.0189, 0.7237, 0.0043], ["In", 0.227, 0.5097, 0.0059], ["In", 0.4903, 0.2689, 0.9981], ["In", 0.6939, 0.0791, 0.9986], ["In", 0.5259, 0.739, 0.9985], ["In", 0.7282, 0.5005, 0.0173], ["O", 0.8451, 0.9874, 0.7488], ["O", 0.3111, 0.117, 0.5819], ["O", 0.0889, 0.6481, 0.7719], ["O", 0.3781, 0.1286, 0.5077], ["O", 0.9409, 0.0422, 0.882], ["Ta", 0.5923, 0.209, 0.7968], ["O", 0.1022, 0.4246, 0.508], ["O", 0.496, 0.32, 0.5091], ["O", 0.5573, 0.4996, 0.9019], ["Ta", 0.113, 0.6021, 0.828], ["O", 0.4404, 0.6763, 0.6771], ["O", 0.9316, 0.354, 0.4832], ["O", 0.0657, 0.0452, 0.6767], ["Ta", 0.9377, 0.0301, 0.7082], ["O", 0.6472, 0.0875, 0.7753], ["O", 0.9741, 0.6011, 0.506], ["Ta", 0.4796, 0.2338, 0.8948], ["O", 0.0654, 0.8488, 0.6414], ["O", 0.6533, 0.2455, 0.9894], ["O", 0.5764, 0.7092, 0.8155], ["O", 0.7934, 0.8742, 0.4744], ["O", 0.6233, 0.2868, 0.9008], ["O", 0.4675, 0.8494, 0.9533], ["O", 0.0935, 0.1184, 0.569], ["Ta", 0.1209, 0.5529, 0.9285], ["Ta", 0.8075, 0.0682, 0.9026], ["Ta", 0.1868, 0.1142, 0.6728], ["Ta", 0.0273, 0.2826, 0.5104], ["O", 0.467, 0.5055, 0.7233], ["Ta", 0.7911, 0.2224, 0.6467], ["O", 0.9221, 0.8131, 0.7902], ["Ta", 0.4658, 0.9948, 0.9487], ["O", 0.6703, 0.8054, 0.536], ["Ta", 0.9967, 0.7381, 0.7534], ["O", 0.3988, 0.6148, 0.8845], ["O", 0.372, 0.8455, 0.6272], ["O", 0.5421, 0.0331, 0.9905], ["Ta", 0.1513, 0.1558, 0.7575], ["Ta", 0.358, 0.9741, 0.6044], ["O", 0.6414, 0.68, 0.6838], ["Ta", 0.2583, 0.111, 0.8509], ["O", 0.2383, 0.4935, 0.9456], ["O", 0.2124, 0.7291, 0.6091], ["O", 0.3391, 0.8375, 0.7982], ["O", 0.5696, 0.1447, 0.5623], ["Ta", 0.2174, 0.4248, 0.5416], ["O", 0.2465, 0.2639, 0.8416], ["O", 0.6469, 0.853, 0.7689], ["O", 0.0982, 0.5967, 0.9833], ["O", 0.5746, 0.1236, 0.4746], ["Ta", 0.6462, 0.9262, 0.8728], ["O", 0.5279, 0.5113, 0.8241], ["O", 0.4732, 0.1888, 0.9452], ["Ta", 0.9639, 0.7734, 0.672], ["Ta", 0.5047, 0.1825, 0.5159], ["O", 0.4353, 0.2915, 0.6987], ["O", 0.4609, 0.9468, 0.7592], ["O", 0.9227, 0.9942, 0.5155], ["O", 0.069, 0.1803, 0.4747], ["O", 0.8669, 0.3065, 0.9608], ["Ta", 0.7212, 0.2858, 0.9421], ["O", 0.1731, 0.5336, 0.5728], ["O", 0.9795, 0.7889, 0.9551], ["O", 0.295, 0.9717, 0.8516], ["O", 0.2246, 0.8032, 0.5124], ["Ta", 0.7017, 0.9698, 0.7527], ["O", 0.057, 0.8183, 0.7173], ["Ta", 0.4395, 0.4926, 0.8647], ["O", 0.2222, 0.69, 0.8324], ["Ta", 0.0424, 0.0814, 0.9196], ["O", 0.164, 0.2207, 0.7092], ["O", 0.2713, 0.3413, 0.5817], ["O", 0.9082, 0.3154, 0.6356], ["O", 0.3695, 0.1452, 0.882], ["O", 0.324, 0.4677, 0.513], ["O", 0.7223, 0.1307, 0.9435], ["O", 0.2596, 0.5825, 0.6493], ["O", 0.9836, 0.6581, 0.8363], ["O", 0.6684, 0.9744, 0.702], ["O", 0.3275, 0.0196, 0.9534], ["O", 0.6359, 0.8769, 0.6381], ["O", 0.7254, 0.2129, 0.5186], ["O", 0.3974, 0.9464, 0.5527], ["O", 0.4634, 0.4202, 0.9746], ["O", 0.1372, 0.8448, 0.865], ["Ta", 0.2324, 0.3685, 0.807], ["Ta", 0.8631, 0.7614, 0.8358], ["O", 0.7769, 0.6537, 0.8219], ["O", 0.1697, 0.2077, 0.6326], ["Ta", 0.0487, 0.8173, 0.9093], ["O", 0.2348, 0.0995, 0.7963], ["O", 0.6765, 0.6575, 0.4851], ["O", 0.1244, 0.6947, 0.9166], ["O", 0.218, 0.9201, 0.576], ["O", 0.7369, 0.0059, 0.5482], ["O", 0.3257, 0.4573, 0.8335], ["O", 0.3187, 0.8062, 0.9034], ["O", 0.9408, 0.5197, 0.5853], ["O", 0.7149, 0.2561, 0.819], ["O", 0.4796, 0.7309, 0.7518], ["O", 0.1064, 0.1254, 0.9702], ["Ta", 0.1435, 0.597, 0.6216], ["Ta", 0.6924, 0.7459, 0.6411], ["O", 0.4569, 0.1645, 0.7673], ["Ta", 0.2782, 0.8261, 0.8495], ["O", 0.6206, 0.6016, 0.9931], ["Ta", 0.594, 0.0119, 0.6558], ["O", 0.1272, 0.2757, 0.7817], ["O", 0.1888, 0.0247, 0.4992], ["O", 0.5664, 0.3284, 0.7678], ["O", 0.5375, 0.0073, 0.9031], ["Ta", 0.3555, 0.6989, 0.6332], ["O", 0.4835, 0.6507, 0.9477], ["O", 0.0045, 0.4599, 0.9287], ["O", 0.9103, 0.3636, 0.8551], ["O", 0.419, 0.3589, 0.8904], ["O", 0.2698, 0.072, 0.7228], ["O", 0.5221, 0.2055, 0.8413], ["O", 0.7367, 0.2609, 0.5969], ["O", 0.6849, 0.1033, 0.6363], ["O", 0.0062, 0.9299, 0.5767], ["Ta", 0.7162, 0.1493, 0.5641], ["Ta", 0.4482, 0.367, 0.7387], ["O", 0.7841, 0.5949, 0.5479], ["O", 0.4228, 0.6499, 0.5955], ["O", 0.9056, 0.91, 0.6819], ["O", 0.6365, 0.5864, 0.7553], ["O", 0.9344, 0.1947, 0.5336], ["O", 0.3663, 0.9069, 0.475], ["O", 0.5551, 0.9256, 0.8296], ["O", 0.6554, 0.6826, 0.5978], ["Ta", 0.4855, 0.8259, 0.7989], ["O", 0.7189, 0.2926, 0.6778], ["O", 0.1938, 0.2626, 0.5242], ["Ta", 0.9244, 0.6403, 0.5508], ["O", 0.0887, 0.458, 0.6378], ["O", 0.7545, 0.8523, 0.8441], ["O", 0.2785, 0.027, 0.6472], ["O", 0.0253, 0.2411, 0.9141], ["O", 0.8137, 0.2276, 0.895], ["O", 0.7839, 0.4053, 0.9071], ["O", 0.0414, 0.7067, 0.5772], ["O", 0.8755, 0.7793, 0.5443], ["Ta", 0.4504, 0.7482, 0.9055], ["Ta", 0.9917, 0.4011, 0.6076], ["O", 0.9264, 0.8039, 0.8816], ["Ta", 0.4142, 0.0608, 0.7362], ["O", 0.8664, 0.1302, 0.6838], ["O", 0.9159, 0.0926, 0.9487], ["O", 0.8368, 0.7476, 0.6429], ["Ta", 0.5544, 0.5122, 0.9545], ["Ta", 0.2084, 0.2083, 0.5804], ["O", 0.5502, 0.5619, 0.5328], ["O", 0.7483, 0.9421, 0.9159], ["O", 0.1331, 0.4718, 0.8038], ["Ta", 0.7676, 0.3532, 0.8555], ["O", 0.8573, 0.1034, 0.5939], ["Ta", 0.9618, 0.0657, 0.5613], ["O", 0.0309, 0.0816, 0.7489], ["O", 0.7196, 0.466, 0.8306], ["Ta", 0.6475, 0.5909, 0.8072], ["O", 0.1424, 0.1051, 0.8793], ["O", 0.3217, 0.3547, 0.7647], ["O", 0.6749, 0.4276, 0.964], ["O", 0.13, 0.5302, 0.8749], ["Ta", 0.2822, 0.93, 0.5196], ["O", 0.7138, 0.0592, 0.8611], ["O", 0.4889, 0.0185, 0.619], ["O", 0.0589, 0.3275, 0.5698], ["O", 0.4298, 0.781, 0.8504], ["Ta", 0.6568, 0.654, 0.5368], ["Ta", 0.527, 0.6383, 0.7181], ["O", 0.5828, 0.8022, 0.8945], ["Ta", 0.7876, 0.8839, 0.5257], ["O", 0.0385, 0.6574, 0.6528], ["Ta", 0.933, 0.3452, 0.9108], ["Ta", 0.106, 0.8349, 0.5922], ["O", 0.493, 0.0629, 0.6921], ["O", 0.0895, 0.948, 0.9297], ["O", 0.9103, 0.6901, 0.7155]]}, "structure_after_r2scan": {"lattice_angstrom": [[13.113, 0.0, 0.0], [0.0, 13.113, 0.0], [0.0, 0.0, 35.279]], "sites_fractional": [["In", 0.0201, 0.0181, 0.4617], ["In", 0.2619, 0.1505, 0.4778], ["In", 0.0293, 0.4661, 0.4623], ["In", 0.2781, 0.7583, 0.4571], ["In", 0.4873, 0.9997, 0.4546], ["In", 0.7453, 0.2305, 0.4558], ["In", 0.5162, 0.4463, 0.5003], ["In", 0.746, 0.7467, 0.4483], ["Sb", 0.1588, 0.3574, 0.4156], ["Sb", 0.3676, 0.1278, 0.4111], ["Sb", 0.1249, 0.8709, 0.4185], ["Sb", 0.3938, 0.6024, 0.4255], ["Sb", 0.6221, 0.3905, 0.4282], ["Sb", 0.8845, 0.1224, 0.4134], ["Sb", 0.6154, 0.8749, 0.4111], ["Sb", 0.8878, 0.6086, 0.4201], ["In", 0.0101, 0.2617, 0.3712], ["In", 0.2425, 0.9932, 0.3693], ["In", 0.9956, 0.7444, 0.3719], ["In", 0.2548, 0.507, 0.3725], ["In", 0.5104, 0.2657, 0.3738], ["In", 0.7503, 0.0, 0.3704], ["In", 0.4874, 0.7373, 0.372], ["In", 0.7504, 0.5016, 0.3729], ["Sb", 0.125, 0.125, 0.3252], ["Sb", 0.375, 0.375, 0.3252], ["Sb", 0.125, 0.625, 0.3252], ["Sb", 0.375, 0.875, 0.3252], ["Sb", 0.625, 0.125, 0.3252], ["Sb", 0.875, 0.375, 0.3252], ["Sb", 0.625, 0.625, 0.3252], ["Sb", 0.875, 0.875, 0.3252], ["In", 0.0, 0.0, 0.2788], ["In", 0.25, 0.25, 0.2788], ["In", 0.0, 0.5, 0.2788], ["In", 0.25, 0.75, 0.2788], ["In", 0.5, 0.0, 0.2788], ["In", 0.75, 0.25, 0.2788], ["In", 0.5, 0.5, 0.2788], ["In", 0.75, 0.75, 0.2788], ["Sb", 0.125, 0.375, 0.2323], ["Sb", 0.375, 0.125, 0.2323], ["Sb", 0.125, 0.875, 0.2323], ["Sb", 0.375, 0.625, 0.2323], ["Sb", 0.625, 0.375, 0.2323], ["Sb", 0.875, 0.125, 0.2323], ["Sb", 0.625, 0.875, 0.2323], ["Sb", 0.875, 0.625, 0.2323], ["In", 0.0, 0.25, 0.1858], ["In", 0.25, 0.0, 0.1858], ["In", 0.0, 0.75, 0.1858], ["In", 0.25, 0.5, 0.1858], ["In", 0.5, 0.25, 0.1858], ["In", 0.75, 0.0, 0.1858], ["In", 0.5, 0.75, 0.1858], ["In", 0.75, 0.5, 0.1858], ["Sb", 0.125, 0.125, 0.1394], ["Sb", 0.375, 0.375, 0.1394], ["Sb", 0.125, 0.625, 0.1394], ["Sb", 0.375, 0.875, 0.1394], ["Sb", 0.625, 0.125, 0.1394], ["Sb", 0.875, 0.375, 0.1394], ["Sb", 0.625, 0.625, 0.1394], ["Sb", 0.875, 0.875, 0.1394], ["In", 0.006, 0.9902, 0.0924], ["In", 0.2478, 0.2527, 0.0918], ["In", 0.0094, 0.4888, 0.0916], ["In", 0.2492, 0.7536, 0.0921], ["In", 0.5032, 0.9957, 0.0901], ["In", 0.753, 0.2481, 0.0965], ["In", 0.487, 0.5127, 0.0952], ["In", 0.7511, 0.7503, 0.0927], ["Sb", 0.114, 0.353, 0.0397], ["Sb", 0.3811, 0.1386, 0.0455], ["Sb", 0.1335, 0.8781, 0.0413], ["Sb", 0.3739, 0.6334, 0.0433], ["Sb", 0.6083, 0.3676, 0.06], ["Sb", 0.8681, 0.1169, 0.0501], ["Sb", 0.6424, 0.8801, 0.0432], ["Sb", 0.8851, 0.6234, 0.0485], ["In", 0.9916, 0.1973, 0.9932], ["In", 0.2415, 0.0339, 0.998], ["In", 0.0238, 0.7246, 0.001], ["In", 0.2355, 0.5043, 0.0043], ["In", 0.5078, 0.2691, 0.9974], ["In", 0.7058, 0.0737, 0.9995], ["In", 0.534, 0.7344, 0.0001], ["In", 0.7354, 0.495, 0.0199], ["O", 0.8764, 0.9725, 0.7445], ["O", 0.3467, 0.0933, 0.5808], ["O", 0.151, 0.6807, 0.7689], ["O", 0.4452, 0.0936, 0.5063], ["O", 0.9625, 0.0329, 0.884], ["Ta", 0.628, 0.1965, 0.7959], ["O", 0.1331, 0.3926, 0.5085], ["O", 0.5322, 0.2951, 0.519], ["O", 0.5754, 0.4979, 0.9025], ["Ta", 0.1475, 0.6123, 0.8222], ["O", 0.4722, 0.6601, 0.6777], ["O", 0.9549, 0.3351, 0.4882], ["O", 0.1131, 0.0184, 0.6777], ["Ta", 0.9811, 0.0025, 0.7074], ["O", 0.6867, 0.0784, 0.7729], ["O", 0.0301, 0.5757, 0.5065], ["Ta", 0.51, 0.2242, 0.8922], ["O", 0.1104, 0.8292, 0.6453], ["O", 0.6709, 0.2404, 0.9907], ["O", 0.6024, 0.7006, 0.8175], ["O", 0.8197, 0.8691, 0.4771], ["O", 0.6552, 0.2845, 0.8976], ["O", 0.4824, 0.8485, 0.9537], ["O", 0.1198, 0.1035, 0.5647], ["Ta", 0.1369, 0.5615, 0.9283], ["Ta", 0.8306, 0.0643, 0.9053], ["Ta", 0.2278, 0.0949, 0.6734], ["Ta", 0.0464, 0.2593, 0.5149], ["O", 0.4999, 0.4951, 0.7257], ["Ta", 0.8343, 0.1987, 0.6493], ["O", 0.9267, 0.8226, 0.7899], ["Ta", 0.4805, 0.9932, 0.9481], ["O", 0.7402, 0.7934, 0.5475], ["Ta", 0.0242, 0.7374, 0.7615], ["O", 0.4216, 0.6135, 0.8846], ["O", 0.404, 0.8266, 0.6303], ["O", 0.5521, 0.0326, 0.9902], ["Ta", 0.1829, 0.1525, 0.7561], ["Ta", 0.3974, 0.9533, 0.6059], ["O", 0.6755, 0.6675, 0.6863], ["Ta", 0.2791, 0.1084, 0.8513], ["O", 0.2522, 0.4959, 0.9426], ["O", 0.2481, 0.7098, 0.6082], ["O", 0.3725, 0.8376, 0.7968], ["O", 0.6408, 0.1063, 0.5593], ["Ta", 0.2482, 0.4022, 0.5421], ["O", 0.2621, 0.2634, 0.8426], ["O", 0.6852, 0.8425, 0.7747], ["O", 0.103, 0.5924, 0.9816], ["O", 0.6187, 0.1245, 0.4683], ["Ta", 0.6668, 0.9251, 0.8758], ["O", 0.5432, 0.5061, 0.8228], ["O", 0.5004, 0.191, 0.9433], ["Ta", 0.0012, 0.7611, 0.6768], ["Ta", 0.5678, 0.1612, 0.5165], ["O", 0.4636, 0.2821, 0.7011], ["O", 0.5021, 0.9386, 0.758], ["O", 0.9782, 0.9692, 0.515], ["O", 0.092, 0.1611, 0.4787], ["O", 0.8856, 0.301, 0.9631], ["Ta", 0.7436, 0.282, 0.9447], ["O", 0.1995, 0.5106, 0.5731], ["O", 0.9934, 0.7829, 0.9494], ["O", 0.3054, 0.9672, 0.8505], ["O", 0.2375, 0.7863, 0.5161], ["Ta", 0.7351, 0.9545, 0.7527], ["O", 0.0579, 0.8398, 0.7237], ["Ta", 0.4604, 0.4901, 0.8647], ["O", 0.2705, 0.6772, 0.8307], ["Ta", 0.0649, 0.0777, 0.9206], ["O", 0.2031, 0.2084, 0.7069], ["O", 0.2957, 0.3192, 0.5836], ["O", 0.9367, 0.3081, 0.6391], ["O", 0.3939, 0.1409, 0.8801], ["O", 0.3593, 0.4454, 0.5156], ["O", 0.7421, 0.1281, 0.9452], ["O", 0.2939, 0.5639, 0.6477], ["O", 0.007, 0.6632, 0.8131], ["O", 0.6902, 0.9397, 0.7037], ["O", 0.3436, 0.0212, 0.9531], ["O", 0.6812, 0.8562, 0.6375], ["O", 0.7437, 0.2205, 0.5157], ["O", 0.4291, 0.912, 0.5552], ["O", 0.4742, 0.4197, 0.9737], ["O", 0.1601, 0.8192, 0.8592], ["Ta", 0.2555, 0.3656, 0.8075], ["Ta", 0.8786, 0.7589, 0.8344], ["O", 0.8003, 0.6416, 0.8247], ["O", 0.1998, 0.1787, 0.6311], ["Ta", 0.0793, 0.8106, 0.9075], ["O", 0.2647, 0.1036, 0.7966], ["O", 0.6698, 0.679, 0.4924], ["O", 0.1664, 0.7062, 0.9244], ["O", 0.2471, 0.9055, 0.5808], ["O", 0.8233, 0.0006, 0.5528], ["O", 0.339, 0.4551, 0.8378], ["O", 0.342, 0.8089, 0.9015], ["O", 0.9651, 0.5015, 0.5848], ["O", 0.7465, 0.2473, 0.8197], ["O", 0.5153, 0.7245, 0.7517], ["O", 0.1243, 0.1154, 0.9715], ["Ta", 0.1727, 0.58, 0.6223], ["Ta", 0.7332, 0.7254, 0.6431], ["O", 0.4938, 0.1547, 0.7661], ["Ta", 0.3068, 0.8201, 0.8468], ["O", 0.6296, 0.5968, 0.9955], ["Ta", 0.6342, 0.9905, 0.6561], ["O", 0.1546, 0.2756, 0.7788], ["O", 0.2334, 0.0121, 0.5045], ["O", 0.6003, 0.3196, 0.7691], ["O", 0.5578, 0.009, 0.9031], ["Ta", 0.3898, 0.6786, 0.6329], ["O", 0.4998, 0.6497, 0.9484], ["O", 0.0294, 0.4567, 0.9265], ["O", 0.9252, 0.3574, 0.8577], ["O", 0.4515, 0.3487, 0.8859], ["O", 0.3085, 0.062, 0.7243], ["O", 0.5566, 0.1867, 0.8401], ["O", 0.776, 0.2409, 0.5982], ["O", 0.7304, 0.0804, 0.6422], ["O", 0.0293, 0.9067, 0.5826], ["Ta", 0.7832, 0.1482, 0.5592], ["Ta", 0.4802, 0.3572, 0.7411], ["O", 0.8254, 0.5879, 0.5389], ["O", 0.463, 0.6359, 0.5955], ["O", 0.937, 0.8975, 0.6741], ["O", 0.6676, 0.5773, 0.7575], ["O", 0.9374, 0.1715, 0.5353], ["O", 0.3867, 0.8802, 0.477], ["O", 0.5811, 0.922, 0.8308], ["O", 0.6979, 0.6546, 0.6007], ["Ta", 0.519, 0.8203, 0.7997], ["O", 0.7591, 0.2616, 0.6819], ["O", 0.229, 0.2401, 0.5257], ["Ta", 0.9681, 0.6207, 0.5481], ["O", 0.1175, 0.4432, 0.6383], ["O", 0.7749, 0.8452, 0.8497], ["O", 0.3289, 0.0154, 0.6495], ["O", 0.0441, 0.2354, 0.9172], ["O", 0.8374, 0.2206, 0.8977], ["O", 0.8072, 0.4001, 0.9111], ["O", 0.0737, 0.6821, 0.5825], ["O", 0.941, 0.7591, 0.5347], ["Ta", 0.4712, 0.7463, 0.9058], ["Ta", 0.0189, 0.3864, 0.6086], ["O", 0.9631, 0.7731, 0.8764], ["Ta", 0.4539, 0.0515, 0.7343], ["O", 0.9191, 0.1119, 0.6842], ["O", 0.9375, 0.085, 0.9503], ["O", 0.8764, 0.7227, 0.6488], ["Ta", 0.5688, 0.5094, 0.9552], ["Ta", 0.2421, 0.1833, 0.5797], ["O", 0.6028, 0.5316, 0.5377], ["O", 0.7655, 0.9407, 0.9196], ["O", 0.1616, 0.479, 0.803], ["Ta", 0.7803, 0.3423, 0.8596], ["O", 0.9128, 0.1005, 0.6024], ["Ta", 0.9917, 0.0402, 0.5647], ["O", 0.0685, 0.071, 0.7487], ["O", 0.7306, 0.4558, 0.8356], ["Ta", 0.6715, 0.5812, 0.8094], ["O", 0.1632, 0.1068, 0.8802], ["O", 0.3563, 0.3486, 0.7696], ["O", 0.6875, 0.4226, 0.9652], ["O", 0.121, 0.572, 0.873], ["Ta", 0.3111, 0.9056, 0.5227], ["O", 0.7392, 0.0533, 0.8629], ["O", 0.5304, 0.9944, 0.6182], ["O", 0.0785, 0.3043, 0.5711], ["O", 0.4573, 0.7778, 0.8501], ["Ta", 0.6929, 0.6403, 0.5418], ["Ta", 0.5599, 0.6278, 0.7192], ["O", 0.604, 0.8012, 0.8972], ["Ta", 0.8472, 0.8691, 0.5272], ["O", 0.0805, 0.6445, 0.6577], ["Ta", 0.9536, 0.3426, 0.9117], ["Ta", 0.1397, 0.8155, 0.5953], ["O", 0.5333, 0.0531, 0.6903], ["O", 0.1173, 0.9416, 0.9266], ["O", 0.9596, 0.6748, 0.7205]]}, "definitions": "The barrier for holes is the channel's valence edge less the insulator's, and that for electrons is the insulator's conduction edge less the channel's. By our own rule, the glass's valence edge passes over one filled level for every 20 anions, which in oxides usually puts it 0.2 to 0.7 eV under the highest, and with nitrogen can put it further. Its conduction edge passes over up to as many empty levels that are spread over fewer than ten atoms.", "notes_on_the_results": {"caveats": ["The channel has next to no gap in this calculation, and any that the real one has would lower the barrier for electrons."]}, "run_times": ["r²SCAN and HSE06 on the channel's crystal in our DFT code (8 atoms): 59 s on 16 vCPUs (AMD EPYC).", "melt, quench and vibrations of the glass with PET-MAD, 6 runs (98 atoms): 900 to 1,981 s each on 4 vCPUs (AMD EPYC, Intel Xeon).", "r²SCAN relaxation of the glass in our DFT code, 6 runs (98 atoms): 135 to 507 s each on 16 vCPUs (AMD EPYC, Intel Xeon).", "levels of the glass in our DFT code, once with HSE06 and twice with dielectric-dependent PBE0, 6 runs (98 atoms): 205 to 414 s each on 16 vCPUs (AMD EPYC).", "melt and quench of the insulator on the channel with PET-MAD, 10 runs (268 atoms): 643 to 1,866 s each on 16 vCPUs (AMD EPYC, Intel Xeon).", "r²SCAN relaxation of the stack in our DFT code, 10 runs (268 atoms): 347 to 1,043 s each on 16 vCPUs (AMD EPYC, Intel Xeon)."]}